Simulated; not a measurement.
{"formula": "TbMnO3", "space_group": "Pnma", "property": "relaxed structure and ground state", "method": {"name": "r²SCAN+rVV10", "program": "our DFT code", "in_general": "The crystal is relaxed with density functional theory in our DFT code, a plane-wave PAW code, using r²SCAN+rVV10, with spin. That is r²SCAN, a meta-GGA functional, with the nonlocal rVV10 term for dispersion forces. DFT starts from a learned potential's guess (PET-MAD or PET-OMat) where that lies near the starting structure, and from the starting structure too where the guess goes far. A few collinear magnetic orders are tried wherever a moment survives, and the relaxation keeps the starting symmetry unless such an order lowers it. All this is at 0 K, for perfectly ordered crystals, without zero-point energy, spin–orbit coupling or a Hubbard U.", "caveats": ["Holding 4f in the core leaves false steps in formation energy. Beyond La's own error against measurement, our sesquioxides in plain r²SCAN are bound too weakly by 0.4 eV for each Pr, 0.25 for Nd and 0.1 for Sm, and too strongly by up to 0.1 for Tb to Er and 0.2 for Tm.", "The steps are smaller in alloys. The energy above competing phases mostly cancels these steps. A frozen 4f shell overstates the lanthanides' contraction. In our r²SCAN tests against measured cells, insulators' volumes were typically 2% too large with Pr or Nd and 1 to 2% too small with Dy to Tm, against 0.5% too large with Y, La or Lu.", "Tb's filled 4f level can really lie above the anions' bands, and narrow the gap greatly. Tb₂O₃'s measured optical gap is 3.8 eV (quoted by Gillen et al., arXiv:1208.0503), while in our test HSE06 gave 5.1 with that shell frozen.", "Our PAW files hold the 4f electrons of Tb in the core, as those of a trivalent ion, so its 4f moments and levels are left out unless a method treats that shell by name."]}, "notes": ["Tb is calculated as trivalent, with its 4f electrons held in the core, so their moment and levels are left out. Its PAW file is pslibrary's, regenerated by Quantum ESPRESSO 7.5's atomic code with an added f projector that was set by agreement with VASP.", "Holding 4f in the core leaves false steps in formation energy. Beyond La's own error against measurement, our sesquioxides in plain r²SCAN are bound too weakly by 0.4 eV for each Pr, 0.25 for Nd and 0.1 for Sm, and too strongly by up to 0.1 for Tb to Er and 0.2 for Tm. Gd's and Lu's, with 4f in the valence, are 0.15 and 0.2 too weak on that scale. The steps are smaller in alloys. The energy above competing phases mostly cancels these steps. A frozen 4f shell overstates the lanthanides' contraction. In our r²SCAN tests against measured cells, insulators' volumes were typically 2% too large with Pr or Nd and 1 to 2% too small with Dy to Tm, against 0.5% too large with Y, La or Lu. Tb's filled 4f level can really lie above the anions' bands, and narrow the gap greatly. Tb₂O₃'s measured optical gap is 3.8 eV (quoted by Gillen et al., arXiv:1208.0503), while in our test HSE06 gave 5.1 with that shell frozen."], "values": {"volume_Å3_per_atom": 11.22, "density_g_per_cm3": 7.75, "band_gap_eV": 0.86, "least_direct_gap_eV": 1.12, "magnetic_order_without_4f_moments": "antiferromagnetic", "net_spin_moment_without_4f_moments_μB_per_formula_unit": 0.0, "largest_atomic_spin_moment_without_4f_moments_μB": 3.23}, "structure": {"cell": {"a": 5.807, "b": 7.359, "c": 5.252}, "sites": [["Tb", "4c", 0.0833, 0.25, 0.4811], ["Mn", "4a", 0, 0, 0], ["O", "4c", 0.4669, 0.25, 0.6087], ["O", "8d", 0.1764, 0.5524, 0.7024]], "relaxed_in": "r²SCAN+rVV10", "starting_structure": "a measured one from the Crystallography Open Database", "before_relaxation": {"space_group": "Pnma", "cell": {"a": 5.856, "b": 7.401, "c": 5.302}, "sites": [["Tb", "4c", 0.081, 0.25, 0.4836], ["Mn", "4a", 0, 0, 0], ["O", "4c", 0.4694, 0.25, 0.6083], ["O", "8d", 0.1733, 0.5523, 0.7085]]}}, "measured": ["Measured at an unlisted temperature: a = 5.856 Å, b = 7.401 Å and c = 5.302 Å (Blasco et al., Physical Review B 62, 5609, 2000; COD 1525688). The relaxed volume is 2.3% smaller. In the measured cell, the relaxed fractional coordinates put every atom within 0.04 Å of its measured place."], "notes_on_the_results": {"notes": ["Relaxed TbMnO₃: space group Pnma, 20 atoms in the primitive cell, 11.22 Å³ per atom, 7.75 g/cm³", "Neighbours: Tb has 8 O at 2.26 to 2.57 Å [1 more O at 3.17 Å]. Mn has 6 O (2 at 1.91, 2 at 1.94 and 2 at 2.19 Å) [MnO₆ octahedron, uneven bonds, angles 87 to 93°]. O1 has 2 Mn at 1.94 Å (144° apart) and 2 Tb at 2.26 and 2.33 Å. O2 has 2 Mn at 1.91 and 2.19 Å and 3 Tb (1 at 2.31, 1 at 2.49 and 1 at 2.57 Å). The shortest Tb–Mn distance is 3.04 Å, Mn–Mn 3.68 Å and Tb–Tb 3.78 Å.", "Formation energy: −3.119 eV per atom, from hcp Tb (space group P6_3/mmc; taken without spin, though weak 5d moments would lower it by about 20 meV per atom), antiferromagnetic δ-Mn (space group Im-3m, lower in r²SCAN+rVV10 than its usual form) and O₂ molecules.", "Magnetism: antiferromagnetic, with no net moment. Spins are opposed in all of the Mn–Mn pairs at 3.68 Å and in none at 3.91 Å. The spins form alternating (010) layers, 3.7 Å apart. The pairs that O bridges at over 140° are Mn–O–Mn at 3.68 Å (144°), all opposed; and Mn–O–Mn at 3.91 Å (145°), all parallel. The moments within atomic spheres, whose radii are about 0.4 of each atom's shortest bond and so grow with it, are Mn ±3.23, O2 ±0.06 μB. Tb's 4f moment is left out, since its 4f electrons are held in the core.", "This is the lowest state found from 17 collinear starts. On the structure relaxed from parallel spins, rougher runs with fewer k-points give the states these energies in meV per Mn, by the share of Mn–Mn pairs that are opposed: this order (all at 3.69 Å, none at 3.91 Å and none at 5.26 Å), −7.0; half at 3.69 Å, none at 3.91 Å and none at 5.26 Å, −3.6; parallel, 0; all at 3.69 Å, half at 3.91 Å and none at 5.26 Å, +3.4; all at 3.69 Å, all at 3.91 Å and none at 5.26 Å, +31. With each relaxed and with the full k-points, this state lies 7.6 meV per Mn below parallel spins. The list leaves out further states, from +4.9 up.", "Band gap (r²SCAN+rVV10): 0.86 eV, indirect, from a point near k = (0, 0.5, 0.31) to Γ. The least direct gap is 1.12 eV, at a point near k = (0, 0, 0.29). Here k is in the reciprocal axes of the conventional cell."]}, "run_times": {"this_calculation": ["Our DFT code, r²SCAN+rVV10 single point, 2 runs (20 atoms, spin-polarised): 37 s (64 k-points, light settings) and 56 s (54 k-points) on 4 vCPUs (AMD EPYC).", "Our DFT code, r²SCAN+rVV10 single point, 25 runs (spin-polarised): from 6 s (20 atoms, 72 k-points, light settings) to 2.1 min (40 atoms, 96 k-points) on 16 vCPUs, summing to 14 min.", "Our DFT code, r²SCAN+rVV10 relaxation, 6 runs (spin-polarised): from 2.1 min (40 atoms, 54 k-points, 7 steps) to 6.1 min (40 atoms, 48 k-points, 8 steps) on 16 vCPUs, summing to 24 min.", "Our DFT code, r²SCAN+rVV10 single point with band energies, 2 runs (20 atoms, 192 k-points, spin-polarised): 37 s (bands at 181 k-points) and 41 s (bands at 52 k-points) on 16 vCPUs.", "Together these used 11 vCPU-hours."]}}